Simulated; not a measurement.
{"formula": "AgPdF6", "space_group": "P-1", "property": "relaxed structure and formation energy", "method": {"name": "r²SCAN", "program": "dft", "known_error": "On oxides and halides in our tests, it missed measured formation enthalpies by 0.07 eV per atom and volumes by 1% on average. Its competing phases and elements may have used one too. Put on one zero, their energies agreed within 0.13 meV per atom in nine of ten, but about one magnetic run in fifty ended in another state."}, "notes": ["A learned potential took the relaxation's first steps, and DFT finished it. No distortion of lower symmetry was looked for, except any that an order of spins or orbitals brings, so the crystal may be unstable against one.", "The hull is built from a list of measured and predicted phases of these elements, in the same method. Most of those were relaxed by a learned potential and then loosely by DFT, which in a few left the potential's cell as it was.", "In our tests the cohesive energies of 22 transition metals missed by 0.4 eV per atom on average, and a compound carries its elements' errors in proportion.", "A label such as Ag1 counts that element's sites, in the structure's order.", "The formation energy is relative to fcc Ag, fcc Pd (ferromagnetic in r²SCAN, unlike the real metal; the moments lower that metal by about 10 meV per Pd atom) and F₂ molecules.", "Our list of phases has no other structure of this formula, so none was compared.", "r²SCAN can choose the wrong magnetic order, or give one to a crystal that really has none."], "caution": "Some of these results are doubtful; see the notes after them.", "structure": {"cell": {"a": 4.973, "b": 5.037, "c": 10.033, "alpha": 77.1, "beta": 77.61, "gamma": 60.98}, "sites": [["Ag", "1a", 0, 0, 0], ["Ag", "1h", 0.5, 0.5, 0.5], ["Pd", "2i", 0.2019, 0.2856, 0.2497], ["F", "2i", 0.0768, 0.6717, 0.8687], ["F", "2i", 0.138, 0.437, 0.6328], ["F", "2i", 0.1579, 0.951, 0.3626], ["F", "2i", 0.2607, 0.6265, 0.1361], ["F", "2i", 0.4654, 0.9791, 0.8658], ["F", "2i", 0.4898, 0.2318, 0.3672]], "relaxed_in": "r²SCAN", "before_relaxation": {"source": "a measured one from the Crystallography Open Database", "space_group": "P-1", "cell": {"a": 4.985, "b": 5.023, "c": 9.976, "alpha": 76.87, "beta": 77.18, "gamma": 61.07}, "sites": [["Ag", "1a", 0, 0, 0], ["Ag", "1h", 0.5, 0.5, 0.5], ["Pd", "2i", 0.2003, 0.2837, 0.25], ["F", "2i", 0.073, 0.678, 0.8679], ["F", "2i", 0.1401, 0.4432, 0.6337], ["F", "2i", 0.1546, 0.9535, 0.3625], ["F", "2i", 0.2533, 0.6249, 0.1356], ["F", "2i", 0.4701, 0.9812, 0.864], ["F", "2i", 0.4785, 0.2368, 0.3677]]}}, "values": {"formation_energy_eV_per_atom": -1.416, "energy_above_hull_meV_per_atom": 0, "cohesive_energy_eV_per_atom": 2.95, "band_gap_eV": 0.61, "gap_is_direct": false, "least_direct_gap_eV": 0.71, "density_g_per_cm3": 5.13, "volume_Å3_per_atom": 13.29, "magnetic_order": "ferromagnetic", "kind_of_order_is_decided_in_this_method": true, "net_moment_μB_per_formula_unit": 1.0, "dimensions_of_bonding": 3, "is_polar": false, "nearest_neighbours_Å": {"Pd–F": 1.89, "Ag–F": 2.08}, "neighbours": {"Ag1": "6 F (2 at 2.08, 2 at 2.18 and 2 at 2.38 Å) [AgF₆ octahedron, uneven bonds, angles 82 to 98°]", "Ag2": "6 F (2 at 2.11, 2 at 2.12 and 2 at 2.41 Å) [AgF₆ octahedron, uneven bonds, angles 86 to 94°]", "Pd": "6 F at 1.89 to 1.95 Å [PdF₆ octahedron]", "F1, F2, F4 and F6": "1 Pd at 1.92 to 1.95 Å and 1 Ag at 2.08 to 2.18 Å (Pd–F–Ag 127 to 135°)", "F3 and F5": "1 Pd at 1.89 Å and 1 Ag at 2.38 to 2.41 Å (Pd–F–Ag 133 to 137°)"}, "shortest_distances_of_other_pairs_Å": {"Ag–Pd": 3.67}, "lowest_mixture_of_other_formulas": [{"formula": "Ag2PdF8", "space_group": "P2_1/c", "share_of_atoms": 0.688, "formation_energy_eV_per_atom": -1.361, "structure_is_by_analogy": true}, {"formula": "PdF4", "space_group": "I4_1md", "share_of_atoms": 0.312, "formation_energy_eV_per_atom": -1.362, "structure_is_from": "the Materials Project"}], "energy_above_that_mixture_meV_per_atom": -55}, "measured": ["Measured at an unlisted temperature: a = 4.985 Å, b = 5.023 Å, c = 9.976 Å, α = 76.87°, β = 77.18° and γ = 61.07° (Fischer and Müller, Zeitschrift für anorganische und allgemeine Chemie, 2001; COD 1509328). The relaxed volume is 0.7% larger. In the measured cell, the relaxed fractional coordinates put every atom within 0.05 Å of its measured place.", "Measured: volume 13.19 Å³/atom (diffraction)."], "notes_on_the_results": {"notes": ["Through its 6 F, each Ag shares corners with 6 Pd. Through its 6 F, Pd shares corners with 6 Ag.", "The relaxed crystal is itself among the listed phases, one from the Materials Project, and the Materials Project or the COD lists a sample in its space group.", "The band gap is indirect, from a point near k = (0.17, 0.14, 0.48) to the zone-boundary point k = (0.5, 0, 0). Both edges of the gap belong to the minority spin. The least direct gap within one spin lies at a point near k = (0.23, 0.15, 0.52). Here k is in the reciprocal axes of the conventional cell.", "Without a U, the gap in r²SCAN of a compound with moments on an open d shell can be several times too narrow."]}, "run_times": {"relaxation_and_ground_state": ["r²SCAN single point, 21 runs: from 6 s (16 atoms, 96 k-points, light settings) to 67 s (32 atoms, 96 k-points, spin-polarised) on 16 vCPUs (AMD EPYC), summing to 6.5 min.", "r²SCAN relaxation (16 atoms, 96 k-points, spin-polarised, 8 steps): 30 s on 16 vCPUs (AMD EPYC).", "r²SCAN single point with band energies, 2 runs (16 atoms, 192 k-points, spin-polarised): 21 s (bands at 46 k-points) and 33 s (bands at 348 k-points) on 16 vCPUs (AMD EPYC).", "Together these used 2.1 vCPU-hours."]}}